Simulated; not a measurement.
{"title": "Selective deposition: binding and first reactions of MoO₂Br₂ [dibromodioxomolybdenum] on hydroxylated monoclinic ZrO₂(-111), with 4.5 bridging OH per nm²", "notation": "A star marks what is bound to the surface.", "series": [{"series": "Selective deposition: MoO₂Br₂ [dibromodioxomolybdenum] on each surface", "what_changes": "the surface"}, {"series": "Selective deposition: each precursor on hydroxylated monoclinic ZrO₂(-111), with 4.5 bridging OH per nm²", "what_changes": "the precursor"}], "method": {"slab": "The slab was cut from the bulk crystal, with 3 trilayers, of which the lowest is held. Water was split on it, at places that were sought with the learned potential PET-MAD and ranked in r²SCAN+rVV10. Its back has the same ending, which is held too. For this record DFT relaxed all but the 45 held atoms of the slab's 126 (Zr₃₆H₁₂O₇₈), in a periodic cell of 11.97 by 12.18 Å at 114° (1.33 nm²) that is 30 Å high.", "dft": "Plane-wave PAW DFT, with a cutoff of 540 eV (around which the plane waves fade out), the Γ point alone, Gaussian smearing of 0.01 eV and a dipole correction. Each gas is one molecule in a box, at the same cutoff. Structures were converged on r²SCAN+rVV10's own forces, to 0.03 eV/Å unless a doubt says otherwise, by our optimiser, in which a learned potential only chooses the next point. Each energy is then a single point with a search for lower electronic states, magnetic ones included. The values in HSE06-D3(BJ), optB88-vdW, rev-vdW-DF2 and ωB97M-V are such single points on r²SCAN+rVV10's structures, and not those methods' own minima or saddles. ωB97M-V was run only where r²SCAN+rVV10 gives the slab a gap of over 1.2 eV in all the states concerned.", "search_for_poses": "Poses of the whole molecule were proposed by the learned potential PET-MAD-S 1.6.0 and another learned potential, from 208 starts and by brief heating. DFT relaxed 6 of the lowest. The bound state is the lowest that stayed whole, of those and of the reactions' own starts, and a lower one may exist.", "search_for_reactions": "The sorts of reaction were chosen by rule, from the molecule's groups and the face's sites. Each was searched with the potential PET-MAD (PET-MAD-S 1.6, learned from r²SCAN without spin), with D3(BJ) added, from many docked starts at a few sites of each kind and from the lowest poses, by climbing from half-made bonds and by driving them. A second search with a learned potential proposed further paths. DFT followed the likeliest paths of the likeliest sorts, going by their tops and by how firmly their products are held. A product is its own path's, and a lower one may lie at another site. A saddle has a negative curvature in DFT, and was followed down on both sides. No barrier was searched for between the gas, the bound state and a path's own start. A lower path, or another reaction altogether, may exist.", "warnings": "The optimiser's points go through the program's interface for dynamics, which can warn of a trajectory's energy whenever the search jumps to an unrelated structure. A real change of electronic state at a given structure shows against its single point, and is then listed as a doubt.", "states": "All of these are r²SCAN+rVV10's, unless a key names another method. An atom's number is its place in the cell, and a bonded neighbour is any atom within about 1.3 times the sum of the covalent radii, which at a saddle can be a mere contact. Energies count from the surface before the step, with any arriving gas far away. An imaginary wavenumber is from DFT's curvature along a direction that the optimiser's model gave, so its size is a lower limit. A slab's gap and edges are those of the whole thin slab at its k-points, surface states and underside included, so they aren't the material's own. Where a molecule has no bound empty level, its LUMO is a state of its box. The dipole is the whole cell's, and is positive where its positive end is on top. Lists of vibrations hold the other atoms still, and so can give a smaller imaginary one. Positions are those of the molecule and the atoms that hold it, with the vacuum along +z."}, "known_errors": ["This method's transition states missed our check against measurements: r²SCAN+rVV10 put 18 of 19, mostly of small molecules on silicon and metals, lower against the gas than experiments do, and was off by 0.38 eV on average (76% of their mean size, or 3.7 decades in a rate at 250 °C), and rev-vdW-DF2 by 0.30 eV (59%). A second check judged r²SCAN+rVV10's mean errors by pass marks that we fixed beforehand. Its measurements are mostly of small molecules, and its desorptions mostly of weakly bound ones, near 200 K. The 55 free-energy barriers to desorption from metals were 22% off, mostly too high, which passes, but is no better than guessing one value for all (rev-vdW-DF2 was 30% off, mostly too low, and misses). Without Au and Ag r²SCAN+rVV10's error is 32%, which would miss. The 31 on bare oxides and graphite were 18% off, which passes (rev-vdW-DF2 was 29% off, and misses). The 20 prefactors of desorption were 1.5 decades off, mostly too high, which only just passes, but is no better than guessing one value for all. The 16 free-energy barriers to a first reaction on metals were 26% off, mostly too low, which misses (rev-vdW-DF2 was 26% off, mostly too low, and misses). The 14 free-energy barriers to a layer's decomposition on metals were 51% off, mostly too high, which misses, and is no better than guessing one value for all (rev-vdW-DF2 was 50% off, and misses). The worst was four times too high, in a perfect layer that left its fragments no free site, and 3 more layers gave no value. The 10 chances that a precursor reacts at a collision were 4.2 decades off, too high in 8, which misses, and is no better than guessing one value for all (rev-vdW-DF2 was 4.0 decades off, too high in 8, and misses). About half of those references are our estimates from the dose that saturates a face, whereas the calculation is for its best site. The 12 chances that H₂ or CH₄ reacts at a collision with a metal were 1.6 decades off, too high in 12, which passes (rev-vdW-DF2 was 1.0 decades off, too high in 10, and passes). The 43 full layers' densities were 27% off, which misses. On metals the outcome was right for 42 of 43 molecules that react on heating, and 18 of 27 that leave whole, which misses. Another 5 of its slowest cases hadn't ended. No rate was checked for a precursor of Mo, Ru or Hf, on a native oxide, or for any precursor on a layer.", "In r²SCAN+rVV10, 39 bound states moved by 0.02 eV on average (1% of the binding), and by 0.2 eV at most. The tops of 34 fastest reactions moved by 0.11 eV (11% of the barrier): four were lower by 0.1 to 0.5 eV, and three were higher, the worst by 0.8 and 1.2 eV. Once a slower reaction's top fell by 0.5 eV, which made it the fastest. Both searches share their potentials and their rules for sites, so they can miss the same path.", "Outside the rates, energies are electronic ones, extrapolated to no smearing, with no zero-point, thermal or entropy terms and no spin–orbit coupling. They hold for this slab and coverage, and the slab's size wasn't varied for this case.", "The face is one ideal slab, without steps, defects or impurities other than any that its description names, and it carries one such molecule in each cell.", "These are calculated steps on ideal slabs, and no forecast of whether or where a film grows, even where the methods agree. A rule that we built on such steps called 22 of 50 published cases of selective deposition rightly (44%), where always saying “no selectivity” gets 25."], "doubts": ["Some of these results are doubtful; see the notes after them."], "binding": {"value": {"quantity": "adsorption energy, which is negative where it binds. With its sign turned it's the barrier to desorption, if none lies in the way of adsorption", "eV": {"r²SCAN+rVV10": -2.69, "HSE06-D3(BJ)": -2.95, "optB88-vdW": -2.36, "rev-vdW-DF2": -2.19, "ωB97M-V": -2.77}, "agreement": "The slab's 5 methods with dispersion agree on the sign, and span 0.76 eV, or 28% of r²SCAN+rVV10's value."}, "relaxed_poses_above_the_lowest_in_r²SCAN+rVV10_eV": "0.00, 0.13, 0.17, 0.17, 0.23, 0.24. These are the relaxations' own energies, before any search for a lower magnetic state.", "shortest_distances_Å": {"its Mo to the face's O": 1.99, "its Br to the face's Zr": 2.91, "its O to the face's Zr": 2.49}, "its_most_stretched_bond": "Mo–Br, by 27%", "states": {"the surface alone": {"bonded_neighbours_Å": {"O107": "Zr100 2.05, Zr103 2.17, Zr97 2.20", "O119": "H125 0.96, Zr97 2.19, Zr103 2.36"}, "bader_charges_e": {"O107": -1.3, "O119": -1.26}, "gap_eV": {"r²SCAN+rVV10": 4.43, "HSE06-D3(BJ)": 5.56}, "band_edges_from_the_vacuum_eV": {"r²SCAN+rVV10": {"highest_filled": -6.52, "lowest_empty": -2.09}, "HSE06-D3(BJ)": {"highest_filled": -7.22, "lowest_empty": -1.67}}, "dipole_e_Å": 0.0}, "the free molecule": {"bonded_neighbours_Å": {"Mo127": "O129 1.68, O128 1.68, Br130 2.39, Br131 2.39"}, "bader_charges_e": {"Mo127": 2.33}, "homo_lumo_gap_eV": {"r²SCAN+rVV10": 3.8, "HSE06-D3(BJ)": 4.56}}, "the bound molecule": {"bonded_neighbours_Å": {"O107": "Mo127 1.99, Zr97 2.24, Zr100 2.33, Zr103 2.38", "O119": "H125 0.96, Mo127 2.14, Zr103 2.20", "Mo127": "O128 1.70, O129 1.72, O107 1.99, O119 2.14, Br131 2.45, Br130 3.04"}, "bader_charges_e": {"O107": -1.28, "O119": -1.25, "Mo127": 2.58, "sum over the atoms from the gas": -0.33}, "gap_eV": {"r²SCAN+rVV10": 2.6, "HSE06-D3(BJ)": 3.49}, "dipole_e_Å": -0.52}}, "vibrations": {"method": "r²SCAN+rVV10, harmonic, with imaginary wavenumbers written as negative", "moving_atoms": "H2Br2MoO4", "zero_point_energy_less_the_reactants_eV": 0.03, "wavenumbers_per_cm": [3777, 3508, 958, 910, 867, 849, 631, 614, 510, 456, 420, 405, 382, 347, 308, 259, 245, 204, 195, 130, 112, 100, 97, 79, 69, 51, 36]}, "positions_Å": "Zr97 7.61 2.09 14.24; Zr100 10.27 -0.47 14.44; Zr103 10.79 3.70 14.81; O107 9.62 1.65 15.14; O119 10.40 3.25 16.92; H125 9.90 3.89 17.43; Mo127 9.59 1.27 17.09; O128 8.15 0.36 17.04; O129 10.81 0.09 16.80; Br130 7.33 3.30 16.87; Br131 9.76 1.73 19.49"}, "reactions": [{"sort": "exchange of its Br with the face's O–H", "equation": "O–H* + MoO₂Br₂ → O–MoO₂Br* + HBr", "reacting_bonds": {"where_the_path's_search_began": "at an OH bonded to two Zr, with that group's own hydrogen, from a start that also touches an O atom bonded to three Zr", "bonds_to_form": ["H125–Br131", "Mo127–O119"], "bonds_to_break": ["O119–H125"], "pairs_that_the_search_drew_together": ["Mo127–O107"], "bonds_free_to_break_or_stay": ["Mo127–Br131"]}, "outcome": "Two saddles were found on the path.", "values": [{"quantity": "barrier, from the bound molecule to the highest saddle", "eV": {"r²SCAN+rVV10": 0.61, "HSE06-D3(BJ)": 0.66, "optB88-vdW": 0.53, "rev-vdW-DF2": 0.49}, "agreement": "The slab's 4 methods with dispersion span 0.17 eV, or 28% of r²SCAN+rVV10's value."}, {"quantity": "energy of the highest saddle, from the reactants apart", "eV": {"r²SCAN+rVV10": -2.08, "HSE06-D3(BJ)": -2.29, "optB88-vdW": -1.83, "rev-vdW-DF2": -1.7}, "agreement": "The slab's 4 methods with dispersion agree on the sign, and span 0.59 eV, or 28% of r²SCAN+rVV10's value."}, {"quantity": "reaction energy with all the products on the surface, from the reactants apart", "eV": {"r²SCAN+rVV10": -2.24, "HSE06-D3(BJ)": -2.47, "optB88-vdW": -2.06, "rev-vdW-DF2": -1.9}, "agreement": "The slab's 4 methods with dispersion agree on the sign, and span 0.57 eV, or 25% of r²SCAN+rVV10's value."}, {"quantity": "reaction energy with the by-product in the gas, from the reactants apart", "eV": {"r²SCAN+rVV10": -1.84, "HSE06-D3(BJ)": -2.0, "optB88-vdW": -1.66, "rev-vdW-DF2": -1.55}, "agreement": "The slab's 4 methods with dispersion agree on the sign, and span 0.45 eV, or 24% of r²SCAN+rVV10's value."}, {"quantity": "desorption energy of the by-product, which includes the surface's relaxation afterwards, with no barrier searched for", "eV": {"r²SCAN+rVV10": 0.4, "HSE06-D3(BJ)": 0.47, "optB88-vdW": 0.4, "rev-vdW-DF2": 0.35}, "agreement": "The slab's 4 methods with dispersion agree on the sign, and span 0.12 eV, or 30% of r²SCAN+rVV10's value."}], "states": [{"state": "the path's start", "is": "a minimum", "energy_eV": -2.34, "lengths_Å": {"H125–Br131": 3.44, "Mo127–O119": 2.08, "O119–H125": 0.96, "Mo127–O107": 1.98, "Mo127–Br131": 2.78}, "bonded_neighbours_Å": {"O107": "Mo127 1.98, Zr100 2.25, Zr103 2.32, Zr97 2.44", "O119": "H125 0.96, Mo127 2.08, Zr103 2.18", "H125": "O119 0.96", "Mo127": "O128 1.72, O129 1.78, O107 1.98, O119 2.08, Br130 2.45, Br131 2.78", "Br131": "Mo127 2.78"}, "bader_charges_e": {"O107": -1.24, "O119": -1.24, "H125": 0.61, "Mo127": 2.6, "Br131": -0.62, "sum over the atoms from the gas": -0.37}, "gap_eV": {"r²SCAN+rVV10": 1.63, "HSE06-D3(BJ)": 2.44}, "dipole_e_Å": -0.66, "other_bonds_since_the_reactants": "Zr97–O129 and Zr100–O128 formed, and Zr97–O119 parted"}, {"state": "saddle 1", "is": "a saddle", "energy_eV": -2.08, "lengths_Å": {"H125–Br131": 2.0, "Mo127–O119": 1.94, "O119–H125": 1.04, "Mo127–O107": 2.07, "Mo127–Br131": 3.64}, "angles_deg": {"O119–H125–Br131": 156, "Mo127–Br131–H125": 39, "H125–O119–Mo127": 106, "Br131–Mo127–O119": 55}, "imaginary_wavenumber_per_cm": 28, "bonded_neighbours_Å": {"O107": "Mo127 2.07, Zr97 2.26, Zr103 2.26, Zr100 2.30", "O119": "H125 1.04, Mo127 1.94, Zr103 2.29", "H125": "O119 1.04", "Mo127": "O128 1.73, O129 1.75, O119 1.94, O107 2.07, Br130 2.40", "Br131": "none"}, "bader_charges_e": {"O107": -1.3, "O119": -1.18, "H125": 0.58, "Mo127": 2.6, "Br131": -0.67}, "gap_eV": {"r²SCAN+rVV10": 1.17, "HSE06-D3(BJ)": 1.87}, "dipole_e_Å": -0.85, "other_bonds_since_the_reactants": "Zr97–O129 and Zr100–O128 formed, and Zr97–O119 parted"}, {"state": "intermediate 1", "is": "a minimum", "energy_eV": -2.22, "lengths_Å": {"H125–Br131": 1.82, "Mo127–O119": 1.9, "O119–H125": 1.1, "Mo127–O107": 2.05, "Mo127–Br131": 4.34}, "other_bonds_since_the_reactants": "Zr97–O129 and Zr100–O128 formed, and Zr97–O119 parted"}, {"state": "saddle 2", "is": "a saddle", "energy_eV": -2.2, "lengths_Å": {"H125–Br131": 1.64, "Mo127–O119": 1.86, "O119–H125": 1.26, "Mo127–O107": 2.08, "Mo127–Br131": 4.33}, "angles_deg": {"O119–H125–Br131": 169, "Mo127–Br131–H125": 18, "H125–O119–Mo127": 128, "Br131–Mo127–O119": 30}, "imaginary_wavenumber_per_cm": 292, "bonded_neighbours_Å": {"O107": "Mo127 2.08, Zr97 2.23, Zr100 2.26, Zr103 2.26", "O119": "Mo127 1.86, Zr103 2.23", "H125": "Br131 1.64", "Mo127": "O128 1.74, O129 1.76, O119 1.86, O107 2.08, Br130 2.42", "Br131": "H125 1.64"}, "bader_charges_e": {"O107": -1.3, "O119": -1.11, "H125": 0.45, "Mo127": 2.61, "Br131": -0.52}, "gap_eV": {"r²SCAN+rVV10": 1.95, "HSE06-D3(BJ)": 2.72}, "dipole_e_Å": -0.69, "other_bonds_since_the_reactants": "Zr97–O129 and Zr100–O128 formed, and Zr97–O119 parted"}, {"state": "the path's end", "is": "a minimum", "energy_eV": -2.24, "lengths_Å": {"H125–Br131": 1.46, "Mo127–O119": 1.8, "O119–H125": 1.76, "Mo127–O107": 2.12, "Mo127–Br131": 4.58}, "bonded_neighbours_Å": {"O107": "Mo127 2.12, Zr97 2.22, Zr100 2.23, Zr103 2.25", "O119": "Mo127 1.80, Zr103 2.22", "H125": "Br131 1.46", "Mo127": "O128 1.75, O129 1.77, O119 1.80, O107 2.12, Br130 2.43", "Br131": "H125 1.46"}, "bader_charges_e": {"O107": -1.31, "O119": -1.06, "H125": 0.25, "Mo127": 2.61, "Br131": -0.27}, "gap_eV": {"r²SCAN+rVV10": 2.59, "HSE06-D3(BJ)": 3.61}, "dipole_e_Å": -0.51, "other_bonds_since_the_reactants": "Zr97–O129 and Zr100–O128 formed, and Zr97–O119 parted"}, {"state": "the surface after the step", "is": "a minimum", "lengths_Å": {"Mo127–O119": 1.78, "Mo127–O107": 2.14}, "bonded_neighbours_Å": {"O107": "Mo127 2.14, Zr97 2.21, Zr100 2.22, Zr103 2.24", "O119": "Mo127 1.78, Zr103 2.20", "Mo127": "O128 1.75, O129 1.77, O119 1.78, O107 2.14, Br130 2.43"}, "bader_charges_e": {"O107": -1.31, "O119": -1.02, "Mo127": 2.61}, "gap_eV": {"r²SCAN+rVV10": 2.73, "HSE06-D3(BJ)": 3.74}, "band_edges_from_the_vacuum_eV": {"r²SCAN+rVV10": {"highest_filled": -7.07, "lowest_empty": -4.34}, "HSE06-D3(BJ)": {"highest_filled": -7.77, "lowest_empty": -4.02}}, "dipole_e_Å": -0.4, "other_bonds_since_the_reactants": "Zr97–O129 and Zr100–O128 formed, and Zr97–O119 parted"}, {"state": "the leaving gas", "is": "a molecule of HBr", "lengths_Å": {"H125–Br131": 1.42}, "bonded_neighbours_Å": {"H125": "Br131 1.42", "Br131": "H125 1.42"}, "bader_charges_e": {"H125": 0.13, "Br131": -0.13}, "homo_lumo_gap_eV": {"r²SCAN+rVV10": 6.8, "HSE06-D3(BJ)": 7.32}}], "vibrations_at_its_top": {"method": "r²SCAN+rVV10, harmonic, with imaginary wavenumbers written as negative", "moving_atoms": "H3Br2MoO4", "zero_point_energy_less_the_reactants_eV": -0.04, "wavenumbers_per_cm": [3616, 2994, 2379, 1096, 992, 911, 851, 820, 801, 635, 625, 551, 525, 479, 454, 395, 331, 309, 292, 275, 248, 187, 117, 112, 107, 91, 68, 44, 38, -27]}, "positions_Å": {"saddle 1": "Zr97 7.64 2.03 14.25; Zr100 10.25 -0.48 14.47; Zr103 10.79 3.68 14.77; O107 9.74 1.70 15.01; O119 10.21 3.22 16.94; H125 10.99 3.19 17.63; Mo127 9.37 1.47 17.03; O128 10.14 -0.05 16.80; O129 7.71 1.43 16.46; Br130 8.97 1.60 19.40; Br131 12.52 2.36 18.63", "the surface after the step": "Zr97 7.65 2.03 14.25; Zr100 10.25 -0.45 14.48; Zr103 10.76 3.66 14.78; O107 9.73 1.67 14.89; O119 10.15 3.19 16.84; Mo127 9.42 1.58 17.01; O128 10.33 0.11 16.74; O129 7.74 1.52 16.43; Br130 9.10 1.49 19.42"}}], "other_sorts_that_were_searched": [{"sort": "scission of its Mo–Br bond", "equation": "MoO₂Br₂ → MoO₂Br* + Br*", "outcome": "DFT followed it, but its top, its product or its rate was unsound, so its values are left out. As calculated it wasn't clearly faster than those that are given, though it might be."}, {"sort": "addition of the face's O–H to its oxo ligand", "equation": "O–H* + MoO₂Br₂ → O–MoOBr₂(OH)*", "outcome": "The potential ranked it behind those above, so DFT didn't follow it."}], "rates": {"about": "Rates are by transition-state theory, from each named method's energies on r²SCAN+rVV10's structures, with a value for each temperature. The spread is the range of the methods' logarithms. rev-vdW-DF2 and optB88-vdW are close kin, so their agreement shows little. Gases are ideal, with their translation, rigid rotation, symmetry number and spin. Calculated vibrations are r²SCAN+rVV10's harmonic ones, of the whole molecule and of the surface's light atoms that it engages. A small imaginary one counts as real, and any under 50 cm⁻¹ is raised to that. Estimated vibrations come from a rule of ours, which turns a gas's rigid motions into soft vibrations and is fitted to calculated ones, so their prefactors are only typical ones. On 919 calculated states, most of them outside that fit, it misses the free energy's thermal part by 12% on average (about 13-fold in a rate at 280 °C), and by far more with bulky ligands, so it's shifted to match a like calculated state where there is one. Every site is taken to cover 0.2 nm², to match the calculated one, to ignore its neighbours and to trap each molecule that strikes it while it's empty. Desorption follows from that by detailed balance. “At once” marks a constant over kT/h, about 10¹³ s⁻¹, where this theory fails and no spread is given. A reaction's rate is how fast an unreacted site is converted for good, if that were its only reaction. A product can fall back until its by-product leaves, or until a further step uses it up, which is assumed to take a second. Only the time that a site spends unreacted is counted, so a rate can exceed that step's. The rate includes the wait for a molecule, so it can't exceed the collisions, and methods that all reach that limit may still differ on the barrier. Tunnelling, other conformers and a weakly bound molecule's free gliding are left out, so the spread isn't the whole error. These are single steps on an ideal face, and not rates of growth.", "celsius": [150, 250, 350, 450], "gas_pressure_Pa": 10, "log10_collisions_with_a_site_per_second": [4.2, 4.1, 4.1, 4.1], "the_whole_molecule": {"vibrations": "calculated", "entropy_of_adsorption_J_per_mol_K_at_250_C_and_1_bar": -195, "desorption": {"log10_prefactor_per_second_at_250_C": 18.1, "arrhenius_activation_energy_eV_at_250_C": {"r²SCAN+rVV10": 2.59, "rev-vdW-DF2": 2.09, "optB88-vdW": 2.25, "HSE06-D3(BJ)": 2.85, "ωB97M-V": 2.66}, "log10_rate_constant_per_second": {"r²SCAN+rVV10": [-12.7, -6.8, -2.8, 0.1], "rev-vdW-DF2": [-6.8, -2.0, 1.2, 3.5], "optB88-vdW": [-8.7, -3.6, -0.1, 2.4], "HSE06-D3(BJ)": [-15.8, -9.3, -4.9, -1.8], "ωB97M-V": [-13.6, -7.5, -3.4, -0.5], "spread": [9.0, 7.3, 6.1, 5.3]}}, "log10_share_of_sites_taken_if_it_did_not_react": {"r²SCAN+rVV10": [0.0, 0.0, 0.0, 0.0], "rev-vdW-DF2": [0.0, 0.0, 0.0, -0.1], "optB88-vdW": [0.0, 0.0, 0.0, 0.0], "HSE06-D3(BJ)": [0.0, 0.0, 0.0, 0.0], "ωB97M-V": [0.0, 0.0, 0.0, 0.0], "spread": [0.0, 0.0, 0.0, 0.1]}}, "reactions": [{"equation": "O–H* + MoO₂Br₂ → O–MoO₂Br* + HBr", "vibrations": "calculated and estimated", "over_its_transition_state_from_the_bound_molecule": {"log10_prefactor_per_second_at_250_C": 11.8, "arrhenius_activation_energy_eV_at_250_C": {"r²SCAN+rVV10": 0.52, "rev-vdW-DF2": 0.4, "optB88-vdW": 0.44, "HSE06-D3(BJ)": 0.57}, "log10_rate_constant_per_second": {"r²SCAN+rVV10": [5.5, 6.7, 7.6, 8.1], "rev-vdW-DF2": [7.0, 7.9, 8.5, 9.0], "optB88-vdW": [6.5, 7.5, 8.2, 8.7], "HSE06-D3(BJ)": [5.0, 6.3, 7.2, 7.8], "spread": [2.0, 1.6, 1.3, 1.2]}}, "log10_reverse_rate_constant_per_second": {"r²SCAN+rVV10": [10.1, 10.7, 11.1, 11.4], "rev-vdW-DF2": [9.6, 10.3, 10.8, 11.1], "optB88-vdW": [9.3, 10.0, 10.5, 10.9], "HSE06-D3(BJ)": [10.0, 10.6, 11.0, 11.3], "spread": [0.8, 0.7, 0.6, 0.5]}, "desorption_of_its_by_product": {"log10_prefactor_per_second_at_250_C": 16.6, "arrhenius_activation_energy_eV_at_250_C": {"r²SCAN+rVV10": 0.41, "optB88-vdW": 0.42, "HSE06-D3(BJ)": 0.48}, "log10_rate_constant_per_second": {"r²SCAN+rVV10": [11.7, 12.6, "at once", "at once"], "rev-vdW-DF2": [12.2, "at once", "at once", "at once"], "optB88-vdW": [11.6, 12.5, "at once", "at once"], "HSE06-D3(BJ)": [10.8, 11.9, 12.7, "at once"], "spread": [1.4, null, null, null]}}, "log10_chance_that_a_colliding_molecule_reacts_before_it_leaves": {"r²SCAN+rVV10": [0.0, 0.0, 0.0, 0.0], "rev-vdW-DF2": [0.0, 0.0, 0.0, 0.0], "optB88-vdW": [0.0, 0.0, 0.0, 0.0], "HSE06-D3(BJ)": [0.0, 0.0, 0.0, 0.0], "spread": [0.0, 0.0, 0.0, 0.0]}, "log10_rate_per_site_per_second": {"r²SCAN+rVV10": [4.2, 4.1, 4.1, 4.1], "rev-vdW-DF2": [4.2, 4.1, 4.1, 4.1], "optB88-vdW": [4.2, 4.1, 4.1, 4.1], "HSE06-D3(BJ)": [4.1, 4.1, 4.1, 4.1], "spread": [0.1, 0.0, 0.0, 0.0]}}]}, "notes_on_the_results": {"doubts": ["Every OH bridges two Zr, whereas half of those on the like face of HfO₂ are terminal, so the two differ in their sites as well as their cation.", "The face has rearranged under the bound molecule, in that 1 of its Zr–O bonds parted. The binding includes that, and no barrier to it was searched for.", "The bound molecule has a bond far longer than in the gas (Mo–Br, by 27%), so it's only loosely called whole."]}, "run_times": ["placing of the adsorbate's starts, by geometry alone: 4 s on 4 vCPUs (Intel Xeon).", "relaxations with a learned potential, and not DFT, 2 runs (131 atoms): 1 to 31 s each on one shared H100.", "anneals by molecular dynamics, and relaxations with a learned potential, and not DFT, 3 runs (129 to 131 atoms): 37 to 55 s each on one shared H100.", "search for poses with the learned potential PET-MAD-S 1.6.0 and D3 (131 atoms): 973 s on 16 vCPUs (AMD EPYC).", "r²SCAN+rVV10 relaxation, with the learned potential PET-MAD choosing the steps, 11 runs (126 to 131 atoms): 40 to 219 s each on 16 vCPUs (AMD EPYC, Intel Xeon).", "r²SCAN+rVV10 single point, with a search for lower electronic states, 14 runs (126 to 131 atoms): 82 to 281 s each on 16 vCPUs (AMD EPYC, Intel Xeon).", "r²SCAN+rVV10 relaxation of a molecule in the DFT code, with the learned potential PET-MAD choosing the steps, 2 runs (2 to 5 atoms): 17 to 19 s each on 8 vCPUs (AMD EPYC).", "r²SCAN+rVV10 single point of a molecule in the DFT code, with a search for lower electronic states, 2 runs (2 to 5 atoms): 39 to 58 s each on 8 vCPUs (Intel Xeon).", "search for the step's paths with the learned potential PET-MAD and D3(BJ), 3 runs (131 atoms): 3,507 to 5,316 s each on 32 vCPUs (AMD EPYC).", "first guesses at the step's saddles with the learned potential PET-MAD and D3(BJ), 3 runs (131 atoms): 388 to 507 s each on 16 vCPUs (AMD EPYC, Intel Xeon).", "searches for saddles and their ends with a learned potential, and not DFT, 9 runs (131 atoms): 39 to 416 s each on one shared H100.", "turning groups about their bonds, with no energies, 3 runs: 2 s each on 4 vCPUs (AMD EPYC, Intel Xeon).", "checks of the proposed structures with the learned potential PET-MAD and D3(BJ), 3 runs (131 atoms): 448 to 778 s each on 8 vCPUs (AMD EPYC, Intel Xeon).", "r²SCAN+rVV10 search for saddles and their ends in the DFT code, with the learned potential PET-MAD choosing the steps, 2 runs (131 atoms): 718 to 1,182 s each on 32 vCPUs (AMD EPYC).", "rev-vdW-DF2 single point of a molecule in the DFT code, with a search for lower electronic states, 2 runs (2 to 5 atoms): 26 to 33 s each on 8 vCPUs (AMD EPYC, Intel Xeon).", "optB88-vdW single point of a molecule in the DFT code, with a search for lower electronic states, 2 runs (2 to 5 atoms): 36 to 45 s each on 8 vCPUs (Intel Xeon).", "HSE06-D3(BJ) single point of a molecule in the DFT code, with a search for lower electronic states, 2 runs (2 to 5 atoms): 28 to 53 s each on 8 vCPUs (Intel Xeon).", "ωB97M-V single point of a molecule in the DFT code, with a search for lower electronic states (5 atoms): 70 s on 8 vCPUs (AMD EPYC).", "rev-vdW-DF2 single point, with a search for lower electronic states, 2 runs (126 to 131 atoms): 44 to 60 s each on 16 vCPUs (AMD EPYC).", "optB88-vdW single point, with a search for lower electronic states, 2 runs (126 to 131 atoms): 53 to 58 s each on 16 vCPUs (AMD EPYC).", "HSE06-D3(BJ) single point, with a search for lower electronic states (126 atoms): 18 s on one H200.", "ωB97M-V single point, with a search for lower electronic states (126 atoms): 49 s on one H200.", "rev-vdW-DF2 single points on 3 structures in the DFT code, with a search for lower electronic states (131 atoms): 156 s on 16 vCPUs (AMD EPYC).", "optB88-vdW single points on 3 structures in the DFT code, with a search for lower electronic states (131 atoms): 308 s on 16 vCPUs (Intel Xeon).", "HSE06-D3(BJ) single points on 3 structures in the DFT code, with a search for lower electronic states (131 atoms): 3,407 s on 16 vCPUs (Intel Xeon).", "ωB97M-V single points on 3 structures in the DFT code, with a search for lower electronic states (131 atoms): 5,951 s on 16 vCPUs (AMD EPYC).", "rev-vdW-DF2 single points on 5 structures in the DFT code, with a search for lower electronic states (131 atoms): 401 s on 16 vCPUs (AMD EPYC).", "optB88-vdW single points on 5 structures in the DFT code, with a search for lower electronic states (131 atoms): 919 s on 16 vCPUs (Intel Xeon).", "HSE06-D3(BJ) single points on 5 structures in the DFT code, with a search for lower electronic states (131 atoms): 1,881 s on 16 vCPUs (AMD EPYC).", "r²SCAN+rVV10 force constants by finite differences in the DFT code, 9 runs (126 to 131 atoms): 294 to 2,005 s each on 16 vCPUs (AMD EPYC, Intel Xeon).", "r²SCAN+rVV10 force constants by finite differences in the DFT code (5 atoms): 104 s on 8 vCPUs (AMD EPYC).", "HSE06-D3(BJ) single point, with a search for lower electronic states (131 atoms): 1,747 s on 16 vCPUs (Intel Xeon).", "ωB97M-V single point, with a search for lower electronic states (131 atoms): 4,806 s on 16 vCPUs (Intel Xeon).", "r²SCAN+rVV10 single point, with a search for lower electronic states, 2 runs (126 to 131 atoms): 58 to 228 s each on 32 vCPUs (AMD EPYC).", "r²SCAN+rVV10 relaxation, with the learned potential PET-MAD choosing the steps (126 atoms): 76 s on 32 vCPUs (AMD EPYC).", "r²SCAN+rVV10 force constants by finite differences in the DFT code, 3 runs (126 to 131 atoms): 226 to 399 s each on 32 vCPUs (AMD EPYC, Intel Xeon).", "rev-vdW-DF2 single point, with a search for lower electronic states (131 atoms): 31 s on 32 vCPUs (AMD EPYC).", "optB88-vdW single point, with a search for lower electronic states (131 atoms): 107 s on 32 vCPUs (Intel Xeon).", "HSE06-D3(BJ) single point, with a search for lower electronic states (131 atoms): 598 s on 32 vCPUs (AMD EPYC).", "ωB97M-V single point, with a search for lower electronic states (131 atoms): 2,688 s on 32 vCPUs (Intel Xeon)."]}